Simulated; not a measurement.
{"formula": "Nb3V3Ir2", "space_group": "Pmm2", "property": "relaxed structure and formation energy", "method": {"name": "r²SCAN", "program": "our DFT code", "known_error": "On alloys and other crystals with few anions or none in our tests, it missed measured formation enthalpies by 0.05 eV per atom and volumes by 1.5% on average. Its competing phases and elements may have used any of our builds. Put on one zero, their energies agreed within 0.13 meV per atom in nine of ten, but about one magnetic run in fifty ended in another state."}, "notes": ["A learned potential took the relaxation's first steps, and DFT finished it. No distortion of lower symmetry was looked for, except any that an order of spins or orbitals brings, so the crystal may be unstable against one.", "The values with spin–orbit coupling rest on a further run, with no atom moved. All the others leave it out. In our tests on six compounds, our DFT code and VASP differed by 0.01 eV per atom on average in the coupling's effect on the formation energy.", "The hull is built from a list of measured and predicted phases of these elements, in the same method. Most of those were relaxed by a learned potential and then loosely by DFT, which in a few left the potential's cell as it was.", "In our tests the cohesive energies of 22 transition metals missed by 0.4 eV per atom on average, and a compound carries its elements' errors in proportion.", "The states at the Fermi level are averaged over about 0.1 eV.", "A label such as Nb1 counts that element's sites, in the structure's order.", "The formation energy is relative to bcc Nb, bcc V and fcc Ir."], "structure": {"cell": {"a": 4.948, "b": 5.013, "c": 4.953}, "sites": [["Nb", "1a", 0, 0, 0], ["Nb", "2h", 0.5, 0.2514, 0.2605], ["V", "1a", 0, 0, 0.5054], ["V", "2f", 0.2481, 0.5, 0.7543], ["Ir", "1b", 0, 0.5, 0.2609], ["Ir", "1c", 0.5, 0, 0.7539]], "relaxed_in": "r²SCAN", "before_relaxation": {"source": "a calculated one from the Open Quantum Materials Database", "space_group": "Pmm2", "cell": {"a": 4.948, "b": 5.054, "c": 4.964}, "sites": [["Nb", "1a", 0, 0, 0], ["Nb", "2h", 0.5, 0.2512, 0.259], ["V", "1a", 0, 0, 0.5049], ["V", "2f", 0.2484, 0.5, 0.7524], ["Ir", "1b", 0, 0.5, 0.2595], ["Ir", "1c", 0.5, 0, 0.7516]]}}, "values": {"formation_energy_eV_per_atom": -0.449, "energy_above_hull_meV_per_atom": 76, "cohesive_energy_eV_per_atom": 6.39, "band_gap_eV": 0.0, "states_at_fermi_level_per_eV_per_atom": 0.57, "unenhanced_sommerfeld_coefficient_mJ_per_K2_per_mol_of_atoms": 1.33, "density_g_per_cm3": 11.03, "volume_Å3_per_atom": 15.36, "magnetic_order": "none", "formation_energy_with_spin_orbit_eV_per_atom": -0.46, "band_gap_with_spin_orbit_eV": 0.0, "states_at_fermi_level_with_spin_orbit_per_eV_per_atom": 0.57, "dimensions_of_bonding": 3, "is_polar": true, "nearest_neighbours_Å": {"Nb–V": 2.45, "V–V": 2.46, "Nb–Nb": 2.49, "V–Ir": 2.73, "Nb–Ir": 2.75}, "neighbours": {"Nb1": "6 V (1 at 2.45, 1 at 2.50 and 4 at 3.04 Å), 4 Ir (2 at 2.76 and 2 at 2.82 Å) and 4 Nb at 3.06 Å", "Nb2": "4 Nb (1 at 2.49, 1 at 2.52 and 2 at 3.06 Å), 4 Ir (1 at 2.75, 2 at 2.77 and 1 at 2.81 Å) and 6 V (2 at 3.01, 2 at 3.03 and 2 at 3.06 Å)", "V1": "6 Nb (1 at 2.45, 1 at 2.50 and 4 at 3.03 Å), 4 Ir (2 at 2.76 and 2 at 2.78 Å) and 4 V at 3.05 Å", "V2": "4 V (1 at 2.46, 1 at 2.49 and 2 at 3.05 Å), 4 Ir (1 at 2.73, 1 at 2.79 and 2 at 2.80 Å) and 6 Nb (2 at 3.01, 2 at 3.04 and 2 at 3.06 Å)", "Ir1": "6 V (2 at 2.73, 2 at 2.78 and 2 at 2.79 Å) and 6 Nb (4 at 2.77 and 2 at 2.82 Å) [icosahedron]", "Ir2": "6 Nb (2 at 2.75, 2 at 2.76 and 2 at 2.81 Å) and 6 V (2 at 2.76 and 4 at 2.80 Å) [icosahedron]"}, "lowest_mixture_of_other_formulas": [{"formula": "Nb3Ir", "space_group": "Pm-3n", "share_of_atoms": 0.5, "formation_energy_eV_per_atom": -0.487, "structure_is_from": "the Materials Project"}, {"formula": "V3Ir", "space_group": "Pm-3n", "share_of_atoms": 0.5, "formation_energy_eV_per_atom": -0.563, "structure_is_from": "the Materials Project"}], "energy_above_that_mixture_meV_per_atom": 76}, "notes_on_the_results": {"notes": ["Another structure of this formula, one from the Materials Project in space group R32, lies 27 meV per atom below the crystal. That structure has a formation energy of −0.477 eV per atom and 15.3 Å³ per atom, and is listed with 8 atoms in its primitive cell. On its own mesh of k-points, that structure's gap is zero in r²SCAN.", "No lower state came from starting with parallel or opposed spins."]}, "run_times": {"relaxation_and_ground_state": ["The learned potential PET-OMat, first guess at the structure, which DFT may not use (8 atoms): 9 s on 4 vCPUs (AMD EPYC).", "Our DFT code, r²SCAN single point, 9 runs (8 atoms): from 11 s (256 k-points, light settings) to 59 s (250 k-points, spin-polarised, light settings) on 4 vCPUs (Intel Xeon), summing to 4.2 min.", "Our DFT code, r²SCAN single point, 4 runs (16 atoms, 128 k-points, spin-polarised, light settings): 20 to 24 s each on 16 vCPUs (Intel Xeon), summing to 89 s.", "Our DFT code, r²SCAN relaxation, 2 runs (8 atoms, 4 steps): 6 s (336 k-points) and 14 s (686 k-points) on 16 vCPUs.", "Our DFT code, r²SCAN single point with band energies (8 atoms, 360 k-points, bands at 318 k-points): 18 s on 16 vCPUs (Intel Xeon).", "Our DFT code, r²SCAN single point with density of states (8 atoms, 128 k-points, 1,024-point k-mesh for the density of states): 29 s on 4 vCPUs (Intel Xeon).", "Our DFT code, r²SCAN+SOC single point with density of states (8 atoms, 128 k-points, 1,024-point k-mesh for the density of states): 30 s on 16 vCPUs (Intel Xeon).", "Together these used 61 vCPU-minutes."]}}